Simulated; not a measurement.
{"formula": "Ti6Mn5Au", "space_group": "Immm", "property": "electric field gradients and quadrupole couplings", "method": {"name": "r²SCAN", "program": "dft", "known_error": "These runs use the DFT code's usual PAW data, as the ground state did."}, "notes": ["The gradients are for atoms at rest. Vzz is the tensor's principal value of largest size. A coupling is the size of eQVzz/h, for the isotope's tabulated quadrupole moment Q (Stone, IAEA, INDC(NDS)-0833, 2021). A site's number counts its element's sites in the structure's order.", "Spin–orbit coupling is left out, which can move the gradients at and beside Au. In our tests it moved some heavy elements' by next to nothing, and Bi's in Bi₂Se₃ by over half.", "The gradients are those of the magnetic state, whose order, uneven filling of the orbitals or slight distortion can give a site a gradient or an asymmetry that the structure's symmetry forbids. Where it makes a site's atoms differ, the largest is given. An NQR line leaves out the hyperfine field of that order, which would split it.", "The remaining notes are on the crystal's structure and ground state.", "r²SCAN can give a metal moments that are too large, or that the real one lacks, and can choose the wrong order.", "r²SCAN's large moments on Mn made several metals' volumes over 5% too large in our tests."], "caution": "Some of these results are doubtful; see the notes after them.", "structure": {"cell": {"a": 4.363, "b": 6.29, "c": 13.145}, "sites": [["Ti", "4g", 0, 0.23, 0], ["Ti", "8l", 0, 0.2577, 0.33], ["Mn", "2b", 0, 0.5, 0.5], ["Mn", "4i", 0, 0, 0.1684], ["Mn", "4j", 0.5, 0, 0.3303], ["Au", "2c", 0.5, 0.5, 0]], "relaxed_in": "r²SCAN", "starting_structure": "a guess, made by putting other elements into another crystal's structure, and relaxing or resizing it with learned potentials"}, "values": {"sites": {"Ti1": {"Vzz_1e21_V_per_m2": -0.38, "asymmetry": 0.85, "isotope": "49Ti", "quadrupole_coupling_size_MHz": 2.24, "highest_NQR_line_MHz": 0.444}, "Ti2": {"Vzz_1e21_V_per_m2": -0.37, "asymmetry": 0.76, "isotope": "49Ti", "quadrupole_coupling_size_MHz": 2.21, "highest_NQR_line_MHz": 0.443}, "Mn1": {"Vzz_1e21_V_per_m2": 2.27, "asymmetry": 0.43, "isotope": "55Mn", "quadrupole_coupling_size_MHz": 18.1, "highest_NQR_line_MHz": 5.26}, "Mn2": {"Vzz_1e21_V_per_m2": 0.77, "asymmetry": 0.04, "isotope": "55Mn", "quadrupole_coupling_size_MHz": 6.18, "highest_NQR_line_MHz": 1.85}, "Mn3": {"Vzz_1e21_V_per_m2": -1.93, "asymmetry": 0.12, "isotope": "55Mn", "quadrupole_coupling_size_MHz": 15.4, "highest_NQR_line_MHz": 4.62}, "Au": {"Vzz_1e21_V_per_m2": 1.59, "asymmetry": 0.18, "Vzz_axis": "along b", "isotope": "197Au", "quadrupole_coupling_size_MHz": 21.0, "highest_NQR_line_MHz": 10.5}}}, "ground_state": {"method": "r²SCAN", "program": "dft", "energy_above_hull_meV_per_atom": null, "magnetic_order": "ferrimagnetic"}, "notes_on_the_results": {"notes": ["By Löwdin's projections in the DFT code, Au's d orbitals hold 9.50 electrons, and dxy + dx²−y² − (dxz + dyz)/2 − dz² is +0.01, with z along the axis of Vzz. These counts move charge from anions to cations, so they compare only between sites with like neighbours, and to about 0.03 electron. A positive imbalance makes Vzz more positive, but uneven p orbitals, which aren't counted, often outweigh it.", "The gradient at Au is less sure than the known error says. Those of linear gold(I) were 11 to 38% too small, and those of square-planar gold(III) up to 1.9 mm/s off, most of all where the measured one is near zero.", "At Ti1, Ti2, Mn1, Mn2 and Mn3, a coarser mesh of k-points may change the gradient by up to a quarter, or by 0.04 × 10²¹ V/m² where it is small.", "Where the asymmetry is near 1, Vzz's sign and axis say little.", "The remaining notes are on the crystal's structure and ground state.", "We don't give the energy above the hull, which is in doubt."]}, "run_times": {"this_property": ["r²SCAN single point with electric field gradients (12 atoms, 1,080 k-points, spin-polarised): 98 s on 16 vCPUs (Intel Xeon).", "r²SCAN single point with electric field gradients on a coarser k-mesh as a check (12 atoms, 480 k-points, spin-polarised): 97 s on 4 vCPUs (Intel Xeon).", "r²SCAN single point (12 atoms, 480 k-points, spin-polarised): 69 s on 16 vCPUs (AMD EPYC).", "Together these used 51 vCPU-minutes."]}}